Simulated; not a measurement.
{"formula": "Ba2Au6InGe", "space_group": "C2/m", "property": "orbital make-up of the electronic states", "method": {"name": "r²SCAN, with Löwdin's projections of the states", "program": "our DFT code", "known_error": "In our tests on 61 crystals, our DFT code and VASP agreed within 0.05 eV on a centre and 1 point on a share nine times in ten, but another choice of orbitals often changes a share by 10 to 60% of itself, and typically moves a centre by 0.1 eV, or by 0.3 for an early metal's d and 0.7 for a metal's p."}, "notes": ["Our DFT code projects the states on free atoms' orbitals, made orthogonal by Löwdin's method, and our own script averages over energy, so counts and shares are approximate.", "A shell's centre is the mean energy of the middle 80% of its filled states, over all its element's atoms, and its marks are the means around their 10% and 90% points. Its count includes its share of the bonds, so a formally empty shell has one too.", "Energies are from the Fermi level, and states are counted down to −12 eV, or −17 for Ba 5p, In 5s, In 5p, Ge 4s and Ge 4p. A shell may have gaps between its marks, so its centre is a mean and needn't be a level. Weight in a distant band can pull a mark far out, and the centre too.", "Densities of states are of both spins, and are converged to about 5%, except beside narrow peaks and in dips. Those at the Fermi level are averaged over about 0.1 eV, so beside a steep edge they take in its tail.", "The rest of the states lies in shells that aren't named, such as most elements' outer s, or in no orbital, as between the atoms. Most metals' empty p shells aren't projected on, so their neighbours' counts and shares take in part of that weight.", "The empty d shell of Ba is projected on for the shares, and not for the counts.", "The d shell of Ba is wide enough to take in part of the neighbours' states, so its weight at the Fermi level can be too high.", "These states are calculated without spin–orbit coupling, which would split Au 5d, Ba 5p and In 5p."], "values": {"filled_shells": {"Ba 5p": {"electrons_per_atom": 6.0, "centre_eV": -14.07, "lower_mark_eV": -14.2, "upper_mark_eV": -14.0}, "Au 5d": {"electrons_per_atom": 9.7, "centre_eV": -4.6, "lower_mark_eV": -5.9, "upper_mark_eV": -3.4}, "In 5s": {"electrons_per_atom": 1.4, "centre_eV": -6.21, "lower_mark_eV": -8.2, "upper_mark_eV": -1.3}, "In 5p": {"electrons_per_atom": 2.7, "centre_eV": -3.03, "lower_mark_eV": -6.5, "upper_mark_eV": -0.4}, "Ge 4s": {"electrons_per_atom": 1.6, "centre_eV": -8.92, "lower_mark_eV": -10.5, "upper_mark_eV": -1.8}, "Ge 4p": {"electrons_per_atom": 3.3, "centre_eV": -3.63, "lower_mark_eV": -7.1, "upper_mark_eV": -0.7}}, "states_at_the_fermi_level_per_eV_per_atom": 0.35, "mean_states_per_eV_per_atom_in_ranges_from_the_fermi_level": {"−1.5 to 0 eV": 0.36, "−0.3 to 0 eV": 0.33, "0 to 0.3 eV": 0.35, "0 to 1.5 eV": 0.44}, "shares_at_the_fermi_level_percent": {"Ba 5d": 26, "In 5p": 15, "Ge 4p": 13, "Au 5d": 12, "Ge 4s": 2, "In 5s": 2, "the rest": 29}, "states_at_the_fermi_level_per_eV_per_atom_of_its_element": {"Ba 5d": 0.45, "Au 5d": 0.072, "In 5s": 0.082, "In 5p": 0.52, "Ge 4s": 0.084, "Ge 4p": 0.44}}, "structure": {"cell": {"a": 12.708, "b": 6.111, "c": 8.68, "beta": 129.83}, "sites": [["Ba", "4i", 0.2501, 0, 0.7986], ["Au", "4i", 0.2509, 0, 0.38], ["Au", "8j", 0.0215, 0.2549, 0.278], ["In", "2a", 0, 0, 0], ["Ge", "2d", 0, 0.5, 0.5]], "relaxed_in": "r²SCAN", "starting_structure": "a calculated one from the Alexandria database"}, "ground_state": {"method": "r²SCAN", "program": "our DFT code", "energy_above_hull_meV_per_atom": 87, "magnetic_order": "none"}, "notes_on_the_results": {"notes": ["Within 1.5 eV of the Fermi level the density of states, per eV and atom and averaged over about 0.1 eV, is highest (0.57) at +1.10 eV. Within 1.5 eV of the Fermi level it is lowest (0.31) at −0.40 eV."]}, "run_times": {"this_property": ["Our DFT code, r²SCAN single point with density of states, 2 runs (10 atoms, 7×7×7 k-mesh, 13×13×13 k-mesh for the density of states): 90 to 91 s each on 16 vCPUs (Intel Xeon).", "Of these, the runs added for the analysis of the shells (methods run: r²SCAN) used 24 vCPU-minutes.", "Of these, the runs added for the analysis of the Fermi level (methods run: r²SCAN) used 24 vCPU-minutes.", "A calculation may also rest on runs that weren't added for it."]}}